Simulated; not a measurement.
{"formula": "Mg2PdPt9", "space_group": "P4/mmm", "property": "electric field gradients and quadrupole couplings", "method": {"name": "r²SCAN", "program": "dft", "known_error": "In our tests on 74 crystals, 83 quadrupole couplings of various elements lay typically 10% from the measured ones, and within 25% four times in five, though small ones can be far off."}, "notes": ["Spin–orbit coupling is left out, which can move the gradients at and beside Pt. In our tests it moved some heavy elements' by next to nothing, and Bi's in Bi₂Se₃ by over half."], "caution": "Some of these results are doubtful; see the notes after them.", "structure": {"cell": {"a": 3.924, "c": 11.803}, "sites": [["Mg", "2g", 0, 0, 0.3338], ["Pd", "1a", 0, 0, 0], ["Pt", "1c", 0.5, 0.5, 0], ["Pt", "2e", 0, 0.5, 0.5], ["Pt", "2h", 0.5, 0.5, 0.3343], ["Pt", "4i", 0, 0.5, 0.1682]], "relaxed_in": "r²SCAN", "starting_structure": "a calculated one from the Alexandria database"}, "values": {"sites": null}, "ground_state": {"method": "r²SCAN", "program": "dft", "energy_above_hull_meV_per_atom": 0, "magnetic_order": "none"}, "notes_on_the_results": {"notes": ["The gradients are for atoms at rest. Vzz is the tensor's principal value of largest size, in 10²¹ V/m², and η its asymmetry. A site's number counts its element's sites in the structure's order. None is given as a value, since a gradient at Pt didn't settle.", "The gradient at Pt1 didn't settle, since its Vzz of about +0.99 changes by 0.41 on a coarser mesh of k-points.", "At Pt2, Vzz = −11.6 at right angles to c and η = 0.24.", "At Pt3, Vzz = −11.2 along c and η = 0.", "At Pt4, Vzz = −4.84 at right angles to c and η = 0.48. A coarser mesh of k-points changes it by 7%.", "By Löwdin's projections, Pt2's d orbitals hold 9.09 electrons, and dxy + dx²−y² − (dxz + dyz)/2 − dz² is +0.15, with z along the axis of Vzz; Pt3's d orbitals hold 9.08 electrons, and dxy + dx²−y² − (dxz + dyz)/2 − dz² is +0.15, with z along the axis of Vzz; Pt4's d orbitals hold 9.04 electrons, and dxy + dx²−y² − (dxz + dyz)/2 − dz² is +0.10, with z along the axis of Vzz. These counts move charge from anions to cations, so they compare only between sites with like neighbours, and to about 0.03 electron. A positive imbalance makes Vzz more positive, but uneven p orbitals, which aren't counted, often outweigh it.", "Vzz at other sites: Mg −0.12, Pd −2.21.", "At another element's site that isn't called unsure, a coarser mesh of k-points may change the gradient by up to a quarter, or by 0.04 × 10²¹ V/m² where it is small."]}, "run_times": {"this_property": ["r²SCAN single point with electric field gradients (12 atoms, 1,014 k-points, 800 eV cutoff): 37 s on 16 vCPUs (AMD EPYC).", "r²SCAN single point with electric field gradients (12 atoms, 486 k-points, 800 eV cutoff): 80 s on 4 vCPUs (AMD EPYC).", "r²SCAN single point (12 atoms, 486 k-points): 37 s on 4 vCPUs (AMD EPYC).", "Together these used 18 vCPU-minutes."]}}